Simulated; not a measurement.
{"formula": "TlAlSiO4", "space_group": "Pnma", "property": "band gap under pressure", "method": {"name": "r²SCAN, from cells of slightly less and more volume with the shape and atoms relaxed, at 0 K", "program": "dft", "known_error": "In our tests of r²SCAN on nine mostly stiff crystals without moments, the gap's dE/d ln V was on average 1.0 eV from the measured one and its dE/dP 7 meV per GPa, though a soft crystal's error per GPa can be many times that."}, "notes": ["The slopes leave out spin–orbit coupling, which can change them.", "The remaining notes are on the crystal's structure and ground state.", "The gap in r²SCAN is typically 20 to 30% too narrow, by our tests.", "With spin–orbit coupling a gap in r²SCAN is usually too narrow, so it needn't be nearer the real one than the gap without."], "caution": "Some of these results are doubtful; see the notes after them.", "structure": {"cell": {"a": 8.198, "b": 5.408, "c": 9.51}, "sites": [["Tl", "4c", 0.009, 0.25, 0.1834], ["Al", "4c", 0.3079, 0.25, 0.9124], ["Si", "4c", 0.2087, 0.25, 0.5731], ["O", "4c", 0.0148, 0.25, 0.562], ["O", "4c", 0.269, 0.25, 0.734], ["O", "8d", 0.2146, 0.5075, 0.9932]], "relaxed_in": "r²SCAN", "starting_structure": "a measured one from the Crystallography Open Database"}, "values": {"gap_slope_with_pressure_meV_per_GPa": null, "gap_slope_with_log_volume_eV": null, "least_direct_gap_slope_with_log_volume_eV": null, "hydrostatic_bulk_modulus_GPa": 50.9}, "ground_state": {"method": "r²SCAN", "program": "dft", "energy_above_hull_meV_per_atom": 0, "band_gap_eV": 3.95, "band_gap_with_spin_orbit_eV": 3.73, "magnetic_order": "none"}, "notes_on_the_results": {"notes": ["With 2% less and more volume (steps of 0.02 in ln V), and the shape and atoms relaxed, the pressure changes by +1.06 and −0.97 GPa, which is a bulk modulus of 50.9 GPa. Each 1% of volume changes a by 0.74%, b by 0.10% and c by 0.16%.", "The r²SCAN gap changes by −74 meV when squeezed and by +60 meV when stretched. Those make no single slope. The squeezed side alone gives a dE/d ln V of 3.69 eV and the stretched side 2.98, and neither counts as a result.", "The least direct gap changes by −110 meV when squeezed and by +53 meV when stretched. Those make no single slope. The squeezed side alone gives a dE/d ln V of 5.49 eV and the stretched side 2.64, and neither counts as a result.", "The remaining notes are on the crystal's structure and ground state.", "The crystal's relaxation began in space group P2_1/c with 28 atoms in the primitive cell, and ended within 0.03 Å of the higher symmetry of space group Pnma.", "Learned potentials relaxed some other structures of this formula and put them higher, and DFT didn't calculate them, so one may still be lower."]}, "run_times": {"this_property": ["r²SCAN relaxation in a fixed cell, 7 runs (28 atoms, 90 k-points): from 13 s (1 step) to 41 s (8 steps) on 16 vCPUs (AMD EPYC), summing to 3.7 min.", "r²SCAN single point with band energies, 3 runs (28 atoms, 24 k-points): from 13 s to 24 s (both of those: bands at 63 k-points) on 16 vCPUs (AMD EPYC), summing to 59 s.", "Together these used 75 vCPU-minutes."]}}